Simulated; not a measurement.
{"title": "The residual resistivity of CuAl2 (θ phase) with H between the sites, 11.9 for each 100 of all its sites", "composition, at.%": {"Cu": 29.8, "Al": 59.6, "H": 10.6}, "the perfect crystal": "CuAl2 (θ phase), I4/mcm (140)", "series": ["The residual resistivity of CuAl2 (θ phase) with H between the sites", "The residual resistivity of CuAl2 (θ phase) with defects, about 12 for each 100 of all the crystal's sites", "The residual resistivity of conductors with H between the sites, about 12 for each 100 of all the crystal's sites"], "method": "The Kubo–Greenwood formula, summed by our own script on the levels and velocities of plane-wave PAW DFT in VASP 6.6.1, in r²SCAN, PBEsol and LDA, all on structures that PBEsol relaxed at 400 eV on 2×2×2 k-points. Each method has one self-consistent run on each cell, on 8 other inequivalent k-points, at 400 eV, with a Gaussian smearing of 0.1 eV and the PBE PAW datasets H, Al and Cu. The runs have no spin, and no moments were tried. A periodic cell conducts perfectly by itself, so each one's conductivity, as a mean over directions, was summed with an added scattering rate η of 0.1 to 0.5 eV (a Lorentzian's half width), and fitted to 1/(ρ + aη) + cη. The result is the cells' mean ρ, and the extrapolation is our own. The atoms are at rest, so it leaves out phonons, as well as grain boundaries, surfaces, spin–orbit coupling and localisation beyond the cell.", "structures found by": "Three supercells of different shapes each had 70 Cu and 140 Al sites. In each, 25 H atoms were put at random, but at least 2.1 Å apart, on images of one place. That place is the lowest that the learned potential PET-MAD found for a lone one, by relaxing it from 8 holes and points between neighbours. Each cell was shaken and relaxed on PET-MAD, and PBEsol then relaxed its atoms and its cell. The disorder is frozen in, and wasn't annealed. We didn't calculate whether the crystal would hold so much, or would hold it in this form, so a real film may instead have other defects, clusters or a second phase.", "our tests": "We compared about 680 of our results with about 3 defects for each 100 sites, in PBEsol, with the dilute limit by another method and program, which they needn't match exactly. In hosts with ample carriers, about 530 defects with no spin gave a median of 0.99 times that limit, with four fifths between 0.78 and 1.22 times, and all between 0.3 and 2.5. Another 70 weak scatterers, whose limit is under 5 µΩ·cm, gave 0.8 to 2.3 times, and 34 that were run with spin 0.2 to 1.9. In semimetals and other hosts with few carriers, 46 gave 0.1 to 3.3 times. That leaves out the cases that we call unresolved and ten whose guests lay in another place, and no larger amount was compared. The functionals share these errors, so their spread is no bound on them.", "lab check": "This method narrowly passed its lab check on crystals. r²SCAN (or PBEsol, for three with moments) was off by a factor of 1.32 on average, where our limit for passing is 1.35, against the measured residual resistivities of 21 crystals with 2 to 26% of vacancies or solutes. It gave 0.6 to 1.3 times the measured value, but 3.5 times for one nitride whose perfect crystal is unstable. It put in the right order all ten pairs that differ only in amount, and whose measured values differ by over 20%. None had interstitials or exchanged atoms, and none was of NiAl, TiN, Ru, Mo, Rh or Ir.", "results": {"r²SCAN": {"the residual resistivity, in µΩ·cm": 22.8, "the same from each cell alone, µΩ·cm": [24.8, 19.1, 24.4], "the same from η of 0.2 to 0.6 eV, µΩ·cm": 25.4, "the same for the perfect crystal, which should give zero, µΩ·cm": 0.8, "states at the Fermi level, per eV and atom": 0.24, "the perfect crystal's states there": 0.29}, "PBEsol": {"the residual resistivity, in µΩ·cm": 20.3, "the same from each cell alone, µΩ·cm": [22.0, 18.4, 20.3], "the same from η of 0.2 to 0.6 eV, µΩ·cm": 22.7, "the same for the perfect crystal, which should give zero, µΩ·cm": 0.7, "states at the Fermi level, per eV and atom": 0.25, "the perfect crystal's states there": 0.31}, "LDA": {"the residual resistivity, in µΩ·cm": 19.9, "the same from each cell alone, µΩ·cm": [21.7, 18.2, 19.8], "the same from η of 0.2 to 0.6 eV, µΩ·cm": 22.3, "the same for the perfect crystal, which should give zero, µΩ·cm": 0.7, "states at the Fermi level, per eV and atom": 0.25, "the perfect crystal's states there": 0.31}}, "the methods' range, as % of their mean": 14, "the resistivity over the number of defects for each 100 of all the sites, µΩ·cm": {"r²SCAN": 1.9, "PBEsol": 1.7, "LDA": 1.7}, "the relaxed cells, in PBEsol": {"density, g/cm³": 4.34, "the perfect crystal's density, g/cm³": 4.49, "swelling over the perfect crystal with as many sites, % by volume (unsure by 0.5 points or more)": 3.8, "a guest's mean number of host atoms within 1.25 times its distance from the second nearest": {"Al": 2.0}, "the largest principal strain of any cell against the perfect crystal, at equal volumes, % (unsure by up to 2 points)": 2.2, "rms move of the atoms from their sites, Å": 0.17, "shortest and typical distance from an atom of the first element to the nearest of the second, Å": {"H–H": [2.16, 3.52], "H–Cu": [3.09, 3.18], "H–Al": [1.66, 1.69], "Cu–Cu": [2.44, 2.48], "Cu–Al": [2.46, 2.49], "Al–Al": [2.67, 2.74]}}, "the first cell": {"vectors, Å": [[-12.014, -6.0, 5.004], [-6.017, 12.034, -4.988], [-2.985, -9.023, -12.494]], "atoms, Å": [["H", -6.07, -2.94, -4.89], ["H", -14.95, 0.05, -14.74], ["H", -12.0, -3.0, -12.49], ["H", -11.95, -8.97, -7.56], ["H", -6.02, 2.98, -5.06], ["H", -2.99, -0.02, -2.68], ["H", -15.03, 0.02, -7.54], ["H", -15.0, 0.02, -12.53], ["H", -8.95, 0.03, -5.08], ["H", -5.93, -9.07, -9.76], ["H", -12.01, 3.03, -2.54], ["H", -15.03, -5.97, -9.88], ["H", -9.07, -5.91, -12.49], ["H", -12.03, 3.01, -12.49], ["H", -12.03, -9.08, -2.52], ["H", -17.96, -3.07, -9.99], ["H", -8.98, -6.03, -7.44], ["H", -5.98, -2.96, -2.73], ["H", -8.95, 0.08, -14.94], ["H", -12.04, 2.96, -7.65], ["H", -12.04, -3.0, 0.13], ["H", -9.07, 0.03, -7.28], ["H", -11.94, -2.96, -7.57], ["H", -12.02, 3.02, -10.02], ["H", -3.0, -6.01, -7.54], ["Al", -16.83, -1.8, -9.97], ["Al", -16.0, -6.95, -7.46], ["Al", -16.21, -4.8, -9.98], ["Al", -17.05, -3.99, -7.4], ["Al", -13.79, 1.23, -12.5], ["Al", -13.0, -3.98, -9.97], ["Al", -13.18, -1.83, -12.47], ["Al", -14.01, -1.01, -9.96], ["Al", -4.82, -7.83, -10.09], ["Al", -9.94, -0.99, -12.46], ["Al", -10.2, 1.2, -15.06], ["Al", -10.78, 1.8, -12.47], ["Al", -14.05, -5.01, -7.41], ["Al", -12.98, -10.02, -5.02], ["Al", -13.2, -7.82, -7.44], ["Al", -14.05, -6.96, -4.97], ["Al", -11.02, -2.03, -10.04], ["Al", -10.22, -7.22, -7.47], ["Al", -9.98, -5.02, -9.99], ["Al", -10.81, -4.21, -7.46], ["Al", -8.01, 0.96, -12.42], ["Al", -6.95, -3.96, -10.02], ["Al", -6.94, -2.02, -12.46], ["Al", -8.04, -0.97, -10.03], ["Al", -7.79, -4.8, -7.54], ["Al", -13.2, 1.81, -9.95], ["Al", -7.21, -7.78, -7.5], ["Al", -8.05, -7.0, -4.92], ["Al", -5.02, -2.05, -10.0], ["Al", -10.19, 4.84, -12.49], ["Al", -3.95, -5.02, -10.04], ["Al", -5.01, -3.95, -7.55], ["Al", -11.03, -8.05, -4.92], ["Al", -16.23, -1.2, -7.39], ["Al", -16.03, 1.01, -9.95], ["Al", -16.82, 1.81, -7.42], ["Al", -13.82, 1.2, -7.39], ["Al", -12.97, -3.96, -4.92], ["Al", -13.19, -1.84, -7.43], ["Al", -14.04, -0.95, -4.88], ["Al", -10.83, 4.2, -9.93], ["Al", -10.2, -1.23, -7.49], ["Al", -9.95, 0.94, -10.01], ["Al", -10.81, 1.81, -7.5], ["Al", -13.82, -10.84, -2.47], ["Al", -6.96, 2.05, -10.04], ["Al", -6.99, 3.96, -12.43], ["Al", -8.03, 5.06, -9.94], ["Al", -11.05, -2.04, -4.9], ["Al", -9.98, -6.96, -2.46], ["Al", -9.99, -5.06, -4.89], ["Al", -11.06, -3.96, -2.51], ["Al", -7.83, 1.16, -7.58], ["Al", -7.19, -4.22, -4.95], ["Al", -6.94, -2.03, -7.59], ["Al", -7.81, -1.22, -5.03], ["Al", -17.07, -2.03, -4.9], ["Al", -3.98, -0.97, -7.57], ["Al", -15.97, -5.03, -4.98], ["Al", -5.02, 2.05, -7.54], ["Al", -4.8, -1.83, -5.07], ["Al", -9.95, 5.04, -7.44], ["Al", -3.95, -5.03, -4.98], ["Al", -4.84, -4.18, -2.47], ["Al", -14.07, -5.02, -2.54], ["Al", -19.0, 2.06, -4.9], ["Al", -13.17, -7.84, -2.48], ["Al", -2.02, -0.98, -4.99], ["Al", -17.06, 4.0, -4.93], ["Al", -15.97, -0.93, -2.51], ["Al", -15.98, 0.98, -4.86], ["Al", -17.08, 2.07, -2.46], ["Al", -8.07, -5.04, -2.44], ["Al", -13.0, 2.06, -4.89], ["Al", -13.18, 4.2, -7.42], ["Al", -14.08, 5.08, -4.97], ["Al", -14.05, 0.99, -2.46], ["Al", -13.21, -4.19, -0.06], ["Al", -12.98, -2.03, -2.5], ["Al", -14.04, -0.94, 0.01], ["Al", -11.04, 4.02, -4.99], ["Al", -10.0, -0.97, -2.49], ["Al", -10.2, 1.19, -4.96], ["Al", -10.85, 1.85, -2.43], ["Al", -8.04, 6.97, -7.48], ["Al", -7.2, 1.81, -4.98], ["Al", -6.97, 3.99, -7.52], ["Al", -8.03, 5.04, -5.0], ["Al", -10.87, -1.83, 0.0], ["Al", -16.01, 5.09, -2.5], ["Al", -9.99, -5.03, 0.01], ["Al", -11.03, -3.95, 2.52], ["Al", -8.03, 1.0, -2.47], ["Al", -6.99, -3.98, 0.0], ["Al", -7.2, -1.83, -2.43], ["Al", -8.06, -0.96, 0.0], ["Al", -4.85, 4.18, -5.01], ["Al", -4.18, -1.17, -2.47], ["Al", -3.98, 0.99, -5.05], ["Al", -5.04, 2.05, -2.52], ["Al", -1.84, 1.19, -2.47], ["Al", -6.99, 8.05, -5.05], ["Al", -0.96, -2.04, -2.52], ["Al", -2.05, -0.95, -0.08], ["Al", -14.09, 7.01, -2.54], ["Al", -12.99, 2.06, 0.02], ["Al", -13.19, 4.2, -2.49], ["Al", -17.04, -3.99, -12.52], ["Al", -5.06, -2.05, -0.02], ["Al", -9.96, 5.04, -2.54], ["Al", -9.94, 6.96, -5.01], ["Al", -10.84, 7.84, -2.57], ["Al", -14.04, -5.03, -12.49], ["Al", -13.0, -9.99, -9.98], ["Al", -10.0, 1.0, 0.03], ["Al", -13.85, -7.15, -10.01], ["Al", -8.03, 6.97, -2.56], ["Al", -7.18, 1.84, 0.0], ["Al", -6.98, 4.0, -2.55], ["Al", -10.81, -4.17, -12.51], ["Al", -17.06, 4.0, -0.08], ["Al", -3.96, 5.04, -2.53], ["Al", -15.97, 1.0, -0.05], ["Al", -7.83, -1.19, -15.01], ["Al", -11.02, -8.01, -10.02], ["Al", -16.21, -1.2, -12.53], ["Al", -10.17, -10.86, -10.06], ["Al", -10.82, -10.22, -7.46], ["Al", -7.79, -4.81, -12.52], ["Al", -7.16, -10.18, -10.08], ["Al", -3.98, 0.98, -0.02], ["Al", -8.04, -6.95, -10.05], ["Al", -17.03, -8.04, -9.98], ["Al", -3.92, -6.95, -12.52], ["Al", -12.98, -1.99, 2.53], ["Al", -5.0, -3.96, -12.49], ["Al", -14.03, -11.04, -7.49], ["Al", -19.23, -4.19, -10.0], ["Al", -19.0, -2.03, -12.53], ["Al", -20.03, -0.94, -10.03], ["Cu", -18.01, -6.01, -8.72], ["Cu", -5.99, -0.02, -11.23], ["Cu", -15.01, -3.01, -11.24], ["Cu", -15.01, -3.02, -8.68], ["Cu", -11.97, -0.02, -13.77], ["Cu", -12.0, -0.01, -11.24], ["Cu", -15.0, -9.01, -6.24], ["Cu", -15.0, -9.02, -3.76], ["Cu", -12.02, -5.99, -8.72], ["Cu", -12.0, -6.0, -6.19], ["Cu", -8.99, -3.01, -11.26], ["Cu", -9.0, -3.0, -8.76], ["Cu", -9.0, -9.0, -6.21], ["Cu", -15.03, 3.02, -8.67], ["Cu", -5.98, -6.0, -8.78], ["Cu", -5.99, -5.99, -6.23], ["Cu", -18.04, -0.01, -8.7], ["Cu", -18.03, 0.02, -6.17], ["Cu", -15.0, -2.99, -6.17], ["Cu", -15.02, -2.99, -3.72], ["Cu", -12.01, -0.02, -8.72], ["Cu", -12.02, -0.01, -6.19], ["Cu", -9.0, 3.03, -11.22], ["Cu", -9.0, 3.01, -8.74], ["Cu", -12.01, -6.01, -3.71], ["Cu", -12.0, -6.01, -1.24], ["Cu", -9.01, -3.02, -6.23], ["Cu", -9.02, -3.0, -3.71], ["Cu", -6.0, -0.01, -8.79], ["Cu", -6.0, 0.0, -6.3], ["Cu", -6.0, -6.01, -3.71], ["Cu", -12.02, 6.03, -6.22], ["Cu", -3.0, -3.03, -6.26], ["Cu", -2.99, -3.0, -3.75], ["Cu", -6.01, 6.02, -8.7], ["Cu", -6.01, 6.01, -6.25], ["Cu", -15.03, 3.02, -6.16], ["Cu", -15.03, 3.03, -3.7], ["Cu", -15.02, -2.98, -1.27], ["Cu", -3.0, 3.01, -3.77], ["Cu", -12.01, 0.02, -3.69], ["Cu", -12.04, 0.01, -1.22], ["Cu", -9.0, 3.02, -6.25], ["Cu", -9.01, 3.02, -3.74], ["Cu", -12.01, -5.99, 1.25], ["Cu", -12.02, -6.0, 3.72], ["Cu", -9.04, -3.02, -1.23], ["Cu", -9.03, -3.01, 1.24], ["Cu", -5.99, 0.01, -3.76], ["Cu", -6.0, 0.02, -1.25], ["Cu", -9.01, 9.02, -6.26], ["Cu", -9.0, 9.03, -3.79], ["Cu", -15.02, 3.02, -1.25], ["Cu", -18.02, -6.0, -11.25], ["Cu", -12.03, 6.03, -3.76], ["Cu", -12.0, 6.02, -1.27], ["Cu", -12.04, 0.02, 1.27], ["Cu", -15.01, -8.99, -8.72], ["Cu", -9.02, 3.04, -1.25], ["Cu", -12.01, -5.98, -11.24], ["Cu", -6.01, 6.03, -3.79], ["Cu", -9.0, -2.98, -13.77], ["Cu", -12.01, -12.01, -8.77], ["Cu", -12.01, -12.04, -6.26], ["Cu", -8.99, -9.01, -11.27], ["Cu", -9.0, -9.0, -8.77], ["Cu", -3.01, 3.02, -1.27], ["Cu", -6.0, -6.01, -11.28], ["Cu", -8.99, 3.01, -16.28], ["Cu", -8.98, 3.03, -13.75]]}, "run_times": ["relaxations with the learned potential PET-MAD, and not DFT, 5 runs (55 to 235 atoms): 36 to 47 s each on 4 vCPUs (AMD EPYC).", "PBEsol relaxation, in VASP, 6 runs (210 to 235 atoms): 405 to 4,840 s each on 32 vCPUs (AMD EPYC, Intel Xeon).", "r²SCAN single point with optical matrix elements, in VASP, 6 runs (210 to 235 atoms): 1,344 to 3,625 s each on 32 vCPUs (AMD EPYC, Intel Xeon).", "PBEsol single point with optical matrix elements, in VASP, 6 runs (210 to 235 atoms): 1,157 to 2,392 s each on 32 vCPUs (AMD EPYC, Intel Xeon).", "LDA single point with optical matrix elements, in VASP, 6 runs (210 to 235 atoms): 1,351 to 2,220 s each on 32 vCPUs (AMD EPYC)."]}